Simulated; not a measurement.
{"formula": "Ca2VO4Cl", "space_group": "Pbcm", "property": "large polarons", "method": {"name": "r²SCAN, by Fröhlich's model and Feynman's solution of it, from the band masses, the Born charges and the vibrations at Γ", "program": "dft", "known_error": "In our tests on six simple semiconductors and halides, the electrons' coupling lay within 20% of the value that follows from measurements in five (listed by Devreese, arXiv:cond-mat/0004497) and was half of it in CuCl (whose measured phonon we took from memory), and holes, edges of d or f bands and compounds of Pb, Bi or Po weren't tested."}, "notes": ["Masses are in electron masses, at the polar phonons' energy from each band edge, and α is the Fröhlich coupling. The model leaves out short-range forces, which can trap a carrier whatever its α.", "Here k is in the reciprocal vectors of the cell that is given.", "The remaining notes are on the crystal's structure and ground state.", "In our tests on thirteen oxides of pentavalent V, the gap in r²SCAN was from 13% narrower than the measured one to 30% wider, and more often wider."], "structure": {"cell": {"a": 6.291, "b": 7.13, "c": 11.036}, "sites": [["Ca", "4c", 0.1207, 0.25, 0], ["Ca", "4d", 0.3603, 0.528, 0.25], ["V", "4c", 0.6258, 0.25, 0], ["O", "8e", 0.2107, 0.5651, 0.0286], ["O", "8e", 0.464, 0.231, 0.624], ["Cl", "4d", 0.0146, 0.808, 0.25]], "relaxed_in": "r²SCAN", "starting_structure": "a measured one from the Crystallography Open Database"}, "values": {"electron_frohlich_coupling": 6.74, "electron_polaron_binding_meV": null, "electron_polaron_mass_m_e": null, "hole_frohlich_coupling": null, "hole_polaron_binding_meV": null, "hole_polaron_mass_m_e": null, "mean_longitudinal_polar_phonon_meV": 50}, "ground_state": {"method": "r²SCAN", "program": "dft", "energy_above_hull_meV_per_atom": 0, "magnetic_order": "none"}, "notes_on_the_results": {"notes": ["ε∞ is 3.34 and ε₀ is 9.81, and 1/ε∞ − 1/ε₀, as a mean over directions, is 0.197. The longitudinal polar modes that screen most lie between 30 and 115 meV. One mean stands for them only roughly.", "Electrons, at the zone-boundary point k = (0.5, 0, 0): the conductivity mass is 4.6, and α uses ⟨√m⟩² = 4.0. Summed over the polar modes, α is 6.74, and with a mean phonon of 50 meV the length √(ħ/2mω) is 4.4 Å. The polaron is bound by 387 meV, and its mass is 72. With the band's anisotropy, the coupling adds to the polaron's mass, to first order, as α = 7.82 would in a round band. By direction and band, the masses run from about 2.3 to 12 or more, so one mass stands for them only roughly. The polaron's binding and mass count as no value, since so strongly coupled a carrier may well trap itself and hop, which a large polaron's model doesn't describe.", "Holes, at the zone-boundary point k = (0.5, 0, 0): the conductivity mass is 2.2, and α uses ⟨√m⟩² = 4.2. Summed over the polar modes, α is 6.91, and with a mean phonon of 50 meV the length √(ħ/2mω) is 4.3 Å. The polaron is bound by 402 meV, and its mass is 120. With the band's anisotropy, the coupling adds to the polaron's mass, to first order, as α = 12.28 would in a round band. By direction and band, the masses run from about 0.70 to 32 or more, so one mass stands for them only roughly. The polaron's binding and mass are unsure, since so strongly coupled a carrier may well trap itself and hop, which a large polaron's model doesn't describe. Many carriers would lie further from the edge than the band was followed, so the conductivity mass and the polaron's mass are rough. None of these numbers for the holes counts as a value, since in r²SCAN another valley at Γ, or a flat stretch of the band, lies within 0.05 eV of their edge, and the model leaves that out.", "Each band within 0.12 eV of an edge is calculated out to 0.4 Å⁻¹ from it, and interpolated smoothly between the calculated directions. The conductivity mass is from the carriers' mean squared speed in those bands, by Boltzmann's weights. Their kT is set to two fifths of the phonons' energy, so that a parabolic band's current would be carried at that energy.", "For the coupling and the range of masses, a band is taken as a parabola in each direction, which understates α and the polaron's mass where it flattens further out. Where it doesn't reach the phonons' energy, the parabola is fitted where it comes nearest to that, and is rough. In the coupling, a split-off band counts by its Boltzmann factor at 300 K, or is left out if it's over 0.04 eV away and flat in some direction. A polaron's mass is the conductivity mass times the factor that Feynman's whole solution gives for the ellipsoid that best fits its band."]}, "run_times": {"this_property": ["r²SCAN DFPT Γ-point phonons, permittivity and Born charges with their ground state (32 atoms, 24 k-points, further k-points of its own for the field's response): 2.1 min on 16 vCPUs (Intel Xeon).", "r²SCAN single point with band energies (32 atoms, 24 k-points, bands at 56 k-points): 47 s on 16 vCPUs (Intel Xeon).", "r²SCAN single point with band energies, 2 runs (32 atoms, 24 k-points): 25 s (bands at 4 k-points) and 51 s (bands at 7 k-points) on 4 vCPUs (Intel Xeon).", "Together these used 51 vCPU-minutes."]}}